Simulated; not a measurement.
{"formula": "RbAuSe2S", "space_group": "C2/c", "property": "Bader charges", "method": {"name": "r²SCAN+rVV10, with Bader's analysis of the density", "program": "our DFT code", "known_error": "In our tests on over 100 crystals, our DFT code's and VASP's mean charges of an element differed by 0.01 e in the median, and by about 0.3 e at most, in perchlorates, where our DFT code's match a calculation with all the electrons."}, "notes": ["A Bader charge is not an oxidation state: in a salt it's usually smaller, and in an alloy it also counts how the atoms share the space.", "Our own script averages the atoms' charges, and gives any maximum of the density on a bond between two like atoms of a non-metal or metalloid to those atoms.", "The values leave out spin–orbit coupling.", "The remaining notes are on the crystal's structure and ground state.", "The gap in r²SCAN+rVV10 is typically 20 to 30% too narrow, by our tests."], "values": {"mean_charges_e": {"Rb": 0.84, "Au": -0.08, "Se": -0.18, "S": -0.4}, "mean_basin_volumes_Å3": {"Rb": 28.6, "Au": 29.4, "Se": 28.8, "S": 29.1}}, "structure": {"cell": {"a": 6.408, "b": 12.514, "c": 7.55, "beta": 107.02}, "sites": [["Rb", "4e", 0, 0.1627, 0.25], ["Au", "4e", 0, 0.4345, 0.25], ["Se", "8f", 0.246, 0.4194, 0.0621], ["S", "4e", 0, 0.8104, 0.25]], "relaxed_in": "r²SCAN+rVV10", "starting_structure": "a calculated one, made by putting other elements into a structure from the Materials Project or the Crystallography Open Database and relaxing it with the learned potential PET-OMat"}, "ground_state": {"method": "r²SCAN+rVV10", "program": "our DFT code", "energy_above_hull_meV_per_atom": 62, "magnetic_order": "none"}, "run_times": {"this_property": ["Our DFT code, r²SCAN+rVV10 single point with Bader charges (10 atoms, 180 k-points): 8 s on 16 vCPUs (AMD EPYC)."]}}